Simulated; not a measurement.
{"formula": "BaSc2S3", "space_group": "P-3m1", "property": "relaxed structure and formation energy", "method": {"name": "r²SCAN", "program": "dft", "known_error": "On compounds other than oxides and halides in our tests, it missed measured formation enthalpies by 0.06 eV per atom and volumes by 1.6% on average. Its competing phases and elements may have used any of our builds. Put on one zero, their energies agreed within 0.13 meV per atom in nine of ten, but about one magnetic run in fifty ended in another state."}, "notes": ["A learned potential took the relaxation's first steps, and DFT finished it. No distortion of lower symmetry was looked for, except any that an order of spins or orbitals brings, so the crystal may be unstable against one.", "The hull is built from a list of measured and predicted phases of these elements, in the same method. Most of those were relaxed by a learned potential and then loosely by DFT, which in a few left the potential's cell as it was.", "In our tests the cohesive energies of 22 transition metals missed by 0.4 eV per atom on average, and a compound carries its elements' errors in proportion.", "The states at the Fermi level are averaged over about 0.1 eV.", "A label such as S1 counts that element's sites, in the structure's order.", "The formation energy is relative to bcc Ba, hcp Sc (ferromagnetic in r²SCAN, unlike the real metal; the moments lower that metal by about 40 meV per Sc atom) and orthorhombic S₈.", "Our list of phases has no other structure of this formula, so none was compared."], "structure": {"cell": {"a": 3.848, "c": 10.057}, "sites": [["Ba", "1a", 0, 0, 0], ["Sc", "2d", "1/3", "2/3", 0.3539], ["S", "1b", 0, 0, 0.5], ["S", "2d", "1/3", "2/3", 0.7848]], "relaxed_in": "r²SCAN", "before_relaxation": {"source": "a calculated one from the Open Quantum Materials Database", "space_group": "P-3m1", "cell": {"a": 3.854, "c": 10.082}, "sites": [["Ba", "1a", 0, 0, 0], ["Sc", "2d", "1/3", "2/3", 0.3546], ["S", "1b", 0, 0, 0.5], ["S", "2d", "1/3", "2/3", 0.7838]]}}, "values": {"formation_energy_eV_per_atom": -2.135, "energy_above_hull_meV_per_atom": 89, "cohesive_energy_eV_per_atom": 5.29, "band_gap_eV": 0.0, "states_at_fermi_level_per_eV_per_atom": 0.45, "unenhanced_sommerfeld_coefficient_mJ_per_K2_per_mol_of_atoms": 1.05, "density_g_per_cm3": 4.17, "volume_Å3_per_atom": 21.49, "magnetic_order": "none", "dimensions_of_bonding": 3, "is_polar": false, "nearest_neighbours_Å": {"Sc–S": 2.62, "Ba–S": 3.1}, "neighbours": {"Ba": "6 S at 3.10 Å [BaS₆ octahedron, angles 77 to 103°]", "Sc": "6 S (3 at 2.62 and 3 at 2.66 Å) [ScS₆ octahedron, angles 87 to 94°]", "S1": "6 Sc at 2.66 Å", "S2": "3 Sc at 2.62 Å and 3 Ba at 3.10 Å"}, "shortest_distances_of_other_pairs_Å": {"Sc–Sc": 3.68, "Ba–Ba": 3.85}, "lowest_mixture_of_other_formulas": [{"formula": "ScS", "space_group": "P6_3/mmc", "share_of_atoms": 0.667, "formation_energy_eV_per_atom": -2.123, "structure_is_by_analogy": true}, {"formula": "BaS", "space_group": "Fm-3m", "share_of_atoms": 0.333, "formation_energy_eV_per_atom": -2.428, "structure_is_from": "the Materials Project"}], "energy_above_that_mixture_meV_per_atom": 89}, "notes_on_the_results": {"notes": ["Through its 6 S, Ba shares edges with 6 Ba and 6 Sc, and corners with 6 Sc. Through its 6 S, Sc shares edges with 3 Ba and 9 Sc, and corners with 3 Ba and 3 Sc (Sc–S–Sc 180°).", "No lower state came from starting with parallel or opposed spins."]}, "run_times": {"relaxation_and_ground_state": ["The learned potential PET-MAD, first guess at the structure, which DFT may not use (6 atoms): 10 s on 4 vCPUs (AMD EPYC).", "r²SCAN single point, 11 runs: from 5 s (6 atoms, 243 k-points, spin-polarised, light settings) to 24 s (12 atoms, 162 k-points, spin-polarised, light settings) on 4 vCPUs, summing to 2.2 min.", "r²SCAN single point, 2 runs (12 atoms, 200 k-points, spin-polarised, light settings): 7 to 9 s each on 16 vCPUs (AMD EPYC).", "r²SCAN relaxation (6 atoms, 400 k-points, 6 steps): 14 s on 4 vCPUs (AMD EPYC).", "r²SCAN single point with band energies (6 atoms, 400 k-points, bands at 235 k-points): 15 s on 4 vCPUs (Intel Xeon).", "Together these used 16 vCPU-minutes."]}}